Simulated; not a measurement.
{"formula": "CoF2", "space_group": "P4_2/mnm", "property": "the elastic constants, and the bulk, shear and Young's moduli, in HSE06", "method": {"name": "small strains in HSE06, starting from the crystal as relaxed in HSE06", "program": "dft", "run_in": "HSE06", "as_run": ["The DFT code strained the relaxed crystal in HSE06. Its stresses aren't corrected for its coarse k-mesh, since we make no such correction for a magnetic insulator."], "in_general": "The crystal is relaxed in HSE06, with D3 dispersion if its ground state is in HSE06+D3 or has layers, chains or molecules, and strained slightly along each independent direction, in its magnetic order. Each cell's atoms are relaxed on a coarse k-mesh, and r²SCAN's change of stress on a fine one corrects for that, except in magnetic, correlated or nearly gapless insulators. The moduli are Hill's means at 0 K. The DFT code relaxes the crystal and each strained cell's atoms, and gives the stresses. Our own scripts combine them and fit the constants."}, "notes": ["The DFT code strained the relaxed crystal in HSE06. Its stresses aren't corrected for its coarse k-mesh, since we make no such correction for a magnetic insulator."], "caution": "Some of these results are doubtful; see the notes after them.", "structure": {"cell": {"a": 4.714, "c": 3.187}, "sites": [["Co", "2a", 0, 0, 0], ["F", "4f", 0.3043, 0.3043, 0]], "relaxed_in": "HSE06", "starting_structure": "a measured one from the Crystallography Open Database"}, "values": {"bulk_modulus_in_HSE06_in_GPa": 108, "shear_modulus_in_HSE06_in_GPa": 31, "Young's_modulus_in_HSE06_in_GPa": 84}, "notes_on_the_results": {"notes": ["Elastic constants in GPa (atoms relaxed under strains of about 1%, x along a and y in the plane of a and b): C₁₁ = 116, C₁₂ = 106, C₁₃ = 86.2, C₃₃ = 201, C₄₄ = 39.4, C₆₆ = 86.2.", "A polycrystal, by Hill's mean: bulk modulus 108 GPa, shear modulus 30.8 GPa, Young's modulus 84.4 GPa, Poisson's ratio 0.37. The crystal is so anisotropic that the mean is only a rough guide, since Reuss's and Voigt's bounds put the shear modulus between 18.2 and 43.4 GPa."]}, "run_times": {"this_calculation": ["HSE06 relaxation in a fixed cell for the elastic constants, 5 runs (6 atoms, 64 k-points, spin-polarised): from 19 s (1 step) to 4.5 min (6 steps) on 16 vCPUs (AMD EPYC), summing to 14 min."]}}